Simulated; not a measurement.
{"formula": "SrMg4Au", "space_group": "Pmma", "property": "Mössbauer parameters", "of": {"nucleus": "197Au"}, "method": {"name": "r²SCAN", "program": "dft", "known_error": "Those of linear gold(I) were 11 to 38% too small, and those of square-planar gold(III) up to 1.9 mm/s off, most of all where the measured one is near zero."}, "notes": ["Spin–orbit coupling is left out, which can move the gradients at and beside Au. In our tests it moved some heavy elements' by next to nothing, and Bi's in Bi₂Se₃ by over half.", "Where the asymmetry is near 1, the signs and Vzz's axis say little.", "The line was fitted to shifts from −1.47 to +2.45 mm/s, so one outside that range may be further off."], "values": {"sites": {"Au": {"isomer_shift_mm_per_s": null, "quadrupole_splitting_mm_per_s": 0.59, "Vzz_1e21_V_per_m2": 4.92, "asymmetry": 0.94, "Vzz_axis": "along c"}}}, "structure": {"cell": {"a": 8.865, "b": 4.379, "c": 7.896}, "sites": [["Sr", "2e", 0.25, 0, 0.4027], ["Mg", "2a", 0, 0, 0], ["Mg", "2f", 0.25, 0.5, 0.0429], ["Mg", "4j", 0.0662, 0.5, 0.7087], ["Au", "2e", 0.25, 0, 0.8066]], "relaxed_in": "r²SCAN", "starting_structure": "a calculated one from the Alexandria database"}, "ground_state": {"method": "r²SCAN", "program": "dft", "energy_above_hull_meV_per_atom": 11, "magnetic_order": "none"}, "notes_on_the_results": {"notes": ["The parameters are for atoms at rest. Velocities are for the γ ray of 77.3 keV. The splitting has the sign of eQVzz, for the ground level's tabulated quadrupole moment Q of +547 mb (Stone, IAEA, INDC(NDS)-0833, 2021).", "At Au the isomer shift comes out as +5.72 mm/s.", "At Au, a coarser mesh of k-points changes the quadrupole splitting by 0.05 mm/s.", "By Löwdin's projections in the DFT code, Au's d orbitals hold 9.80 electrons, and dxy + dx²−y² − (dxz + dyz)/2 − dz² is +0.01, with z along the axis of Vzz. These counts move charge from anions to cations, so they compare only between sites with like neighbours, and to about 0.03 electron. A positive imbalance makes Vzz more positive, but uneven p orbitals, which aren't counted, often outweigh it.", "The isomer shift is against a source in Pt, from the density at the nucleus by a straight line that is fitted to the measured shifts of 12 sites. It misses those by nearly a fifth of their range, so the shift isn't given as a value."]}, "run_times": {"this_property": ["r²SCAN single point with electric field gradients (12 atoms, 600 k-points): 1.8 min on 4 vCPUs (Intel Xeon).", "r²SCAN single point with electric field gradients on a coarser k-mesh as a check (12 atoms, 320 k-points): 44 s on 4 vCPUs (Intel Xeon).", "r²SCAN single point (12 atoms, 320 k-points): 14 s on 16 vCPUs (AMD EPYC).", "Together these used 14 vCPU-minutes."]}}